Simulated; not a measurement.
{"formula": "SrAl2Si2O8", "space_group": "P-3c1", "property": "dielectric response", "method": {"name": "r²SCAN perturbation theory, at 0 K", "program": "dft", "known_error": "In our tests against measurements, in r²SCAN, electronic permittivities of main-group and closed-shell compounds were typically 4% too high (65 crystals), and static ones under 20 were 4% off (85, mostly measured at room temperature)."}, "notes": ["The indices and the reflectance, at normal incidence, hold well below the gap and above the vibrations, and the polarisability is by Clausius and Mossotti's relation. A single permittivity is a mean over directions, and the single index and the reflectance follow from the mean electronic permittivity. The principal indices are listed lowest first, and the birefringence is their spread.", "Tensors have x along a and y in the plane of a and b, and a Born tensor is that of the atom at its site's listed position, with a row for each direction of the field. An element's sites are numbered in the structure's order.", "The listed frequencies are harmonic, at Γ and transverse, with each degenerate set given once. Stability away from Γ wasn't calculated.", "The remaining notes are on the crystal's structure and ground state.", "The gap in r²SCAN is typically 20 to 30% too narrow, by our tests."], "values": {"static_permittivity": 6.3, "electronic_permittivity": 2.47, "ionic_permittivity": 3.82, "refractive_index": 1.57, "principal_refractive_indices": [1.571, 1.571, 1.578], "birefringence": 0.007, "reflectance_below_the_gap": 0.05, "electronic_polarisability_Å3_per_formula_unit": 14.0, "static_permittivity_tensor": [[6.72, 0, 0], [0, 6.72, 0], [0, 0, 5.46]], "electronic_permittivity_tensor": [[2.47, 0, 0], [0, 2.47, 0], [0, 0, 2.49]], "born_charges_e": [{"site": "Sr", "mean": 2.51, "tensor": [[2.51, -0.03, 0], [0.03, 2.51, 0], [0, 0, 2.51]]}, {"site": "Al", "mean": 2.65, "tensor": [[2.63, 0.06, 0], [-0.06, 2.63, 0], [0, 0, 2.7]]}, {"site": "Si", "mean": 3.04, "tensor": [[3.01, 0.02, 0], [-0.02, 3.01, 0], [0, 0, 3.11]]}, {"site": "O1", "mean": -1.69, "tensor": [[-1.18, 0.01, 0], [-0.01, -1.18, 0], [0, 0, -2.73]]}, {"site": "O2", "mean": -1.75, "tensor": [[-2.04, -0.43, -0.05], [-0.44, -1.77, 0.29], [-0.07, 0.3, -1.44]]}], "infrared_active_frequencies_cm-1": [70, 113, 127, 152, 158, 238, 269, 344, 388, 474, 491, 569, 617, 674, 675, 908, 909, 947, 1180], "permittivity_that_each_adds": [0.02, 1.18, 0.01, 0.43, 0.57, 0.11, 0.0, 0.0, 0.3, 0.02, 0.19, 0.19, 0.11, 0.08, 0.09, 0.02, 0.37, 0.0, 0.12], "other_optical_frequencies_cm-1": [68, 114, 120, 156, 170, 234, 241, 249, 286, 305, 310, 358, 396, 422, 423, 476, 492, 582, 677, 684, 685, 807, 808, 912, 912, 931, 934, 947, 1129, 1129, 1270], "highest_polar_longitudinal_frequency_cm-1": 1270}, "measured": ["Measured on SrAl2Si2O8 (phase not stated): refractive index 1.586 (at 589 nm, greatest principal value).", "Measured on SrAl2Si2O8 (phase not stated): refractive index 1.574 (at 589 nm, least principal value).", "Measured on SrAl2Si2O8 (phase not stated): refractive index 1.574 (at 589 nm, least principal value, synthetic fibres, feldspar structure uncertain)."], "structure": {"cell": {"a": 5.195, "c": 15.22}, "sites": [["Sr", "2b", 0, 0, 0], ["Al", "4d", "1/3", "2/3", 0.1446], ["Si", "4d", "1/3", "2/3", 0.3606], ["O", "4d", "1/3", "2/3", 0.2565], ["O", "12g", 0.0124, 0.41, 0.3993]], "relaxed_in": "r²SCAN", "starting_structure": "a calculated one from the Materials Project"}, "ground_state": {"method": "r²SCAN", "program": "dft", "energy_above_hull_meV_per_atom": 8, "magnetic_order": "none"}, "notes_on_the_results": {"notes": ["Of the 3.82 that the ions add to the mean permittivity, 1.18 comes from the vibration at 113 cm⁻¹ (kinetic energy 59% Sr and 31% O), 0.57 from that at 158 cm⁻¹ (65% Sr and 28% O) and 0.43 from that at 152 cm⁻¹ (80% O and 16% Sr). The polar vibrations' mean frequency, weighted by what each adds and taken over inverse squares, is 164 cm⁻¹.", "The lowest optical vibration's kinetic energy is 55% O, 23% Si and 22% Al, and the highest one's 71% O and 21% Si.", "The structure's symmetry forbids piezoelectricity.", "The remaining notes are on the crystal's structure and ground state.", "The crystal lies 8 meV per atom above another structure of this formula, one from OQMD in space group P2_1/c."]}, "run_times": {"this_property": ["r²SCAN DFPT Γ-point phonons, permittivity and Born charges with their ground state (26 atoms, 36 k-points, further k-points of its own for the field's response): 56 s on 16 vCPUs (Intel Xeon)."]}}